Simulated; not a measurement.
{"formula": "Pd6Sb2As", "space_group": "P-62m", "property": "plasma frequency and Fermi velocity", "method": {"name": "r²SCAN", "program": "The DFT code and BoltzTraP2 26.3.1", "known_error": "In our tests on 28 metals, its plasma frequencies missed the measured ones by 13% in the median and were mostly too high, most of all in the magnets Fe and FeSn, at 1.7 and 2.6 times the measured."}, "notes": ["BoltzTraP2 interpolated the bands from 132 irreducible k-points. The sums over the Fermi surface are at 300 K, without spin–orbit coupling. The plasma frequency is Drude's, unscreened. All electrons are taken to have one mean free path λ, which isn't calculated. Correlations that make electrons heavier are left out."], "structure": {"cell": {"a": 7.297, "c": 3.256}, "sites": [["Pd", "3f", 0.2767, 0, 0], ["Pd", "3g", 0.6262, 0, 0.5], ["Sb", "2c", "1/3", "2/3", 0], ["As", "1b", 0, 0, 0.5]], "relaxed_in": "r²SCAN", "starting_structure": "a calculated one from the Alexandria database"}, "values": {"plasma_frequency_eV": 4.93, "rms_fermi_velocity_1e5_m_per_s": 4.83, "resistivity_times_mean_free_path_1e-16_ohm_m2": 12.0, "lowest_plasma_frequency_eV": 4.39, "highest_plasma_frequency_eV": 5.18, "resistivity_times_mean_free_path_along_best_axis_1e-16_ohm_m2": 11.2, "resistivity_times_mean_free_path_along_worst_axis_1e-16_ohm_m2": 13.8}, "ground_state": {"method": "r²SCAN", "program": "dft", "energy_above_hull_meV_per_atom": 46, "magnetic_order": "none"}, "notes_on_the_results": {"notes": ["The plasma frequency is 5.18 eV in the ab plane and 4.39 along c, with a root mean square of 4.93. On their own k-mesh, these sums have 0.67 states per eV and atom at the Fermi level.", "The resistivity times λ is 11.2 × 10⁻¹⁶ Ω m² in the ab plane and 13.8 along c, with a harmonic mean of 12.0."]}, "run_times": {"this_property": ["r²SCAN single point with band energies, 2 runs (9 atoms, 432 k-points): 29 s (bands at 64 k-points) and 38 s (bands at 132 k-points) on 4 vCPUs (AMD EPYC).", "r²SCAN single point with band energies (9 atoms, 432 k-points, bands at 320 k-points): 34 s on 16 vCPUs (AMD EPYC).", "BoltzTraP2, band interpolation and Boltzmann transport, 2 runs (9 atoms, 4 bands): 9 s (64 irreducible k-points) and 10 s (132 irreducible k-points) on 4 vCPUs (AMD EPYC).", "Together these used 15 vCPU-minutes."]}}